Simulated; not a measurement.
{"formula": "Fe3Si", "space_group": "Fm-3m", "property": "dilute substitutional solute", "of": {"solute": "Zr"}, "method": {"name": "r²SCAN supercell, relaxed in a fixed cell and corrected for its strain", "program": "dft", "known_error": "In pure non-magnetic metals, plain r²SCAN missed 22 measured heats of solution by 0.13 eV on average and up to 0.5, 32 changes of volume by 0.6 Å³ and up to 3.8, with transition metals' the worst, and 18 bindings with a vacancy by 0.07 eV and up to 0.2, and all three heats at saturation were 0.3 to 0.7 eV too high; no compound was checked; no magnet was checked in this functional."}, "notes": ["One atom of Zr took the place of one of Fe or Si in a ferromagnetic supercell of 64 atoms that repeats every 9.7 Å, and the atoms were relaxed in the fixed cell. Each of three unlike sites was calculated.", "An element's sites are numbered in the order in which the structure lists them.", "The remaining notes are on the crystal's structure and ground state.", "A real form can lie above another if it is made at high pressure or temperature. DFT can also misrank two forms, as r²SCAN puts rutile above anatase, and hcp Co above bcc.", "r²SCAN puts the magnetic metals Cr, Fe and Co too low in energy beside many of their compounds, so one that has been made can seem unstable, most of all where that element is among its competing phases.", "r²SCAN can give a metal moments that are too large, or that the real one lacks, and can choose the wrong order."], "values": {"replaces": "Fe", "site": ["Fe", "4a", 0, 0, 0], "heat_of_solution_from_its_element_eV": 0.74, "chemical_potential_of_the_replaced_atom_for_that_heat_from_its_element_eV": -0.13, "heat_of_solution_at_saturation_eV": 2.26, "change_of_volume_Å3_per_solute_atom": 7.3, "solute_moment_μB": -0.3}, "structure": {"cell": {"a": 5.621}, "sites": [["Fe", "4a", 0, 0, 0], ["Fe", "8c", 0.25, 0.25, 0.25], ["Si", "4b", 0.5, 0.5, 0.5]], "relaxed_in": "r²SCAN", "starting_structure": "a measured one from the Crystallography Open Database"}, "ground_state": {"method": "r²SCAN", "program": "dft", "energy_above_hull_meV_per_atom": 15, "magnetic_order": "ferromagnetic"}, "notes_on_the_results": {"notes": ["Its heat of solution on Fe1 is 0.74 eV, counted from ω-Zr (space group P6/mmm, lower in r²SCAN than its usual form). That is for the growth of the host that favours the solute most, with a chemical potential, counted from the element at 0 K, of −0.13 eV for Fe, in equilibrium with solid Fe₅Si₃ from the Materials Project. The heat would be 1.12 eV on Fe2 and 1.20 eV on Si, in the growth that favours each. So those differences needn't be site preferences. The Zr prefers the site of Fe1 to that of Si by 0.66 eV where the host is grown poorest in Fe, and the site of Fe1 to that of Si by 0.39 eV where it is poorest in Si. At saturation the heat on Fe1 is 2.26 eV, with chemical potentials, counted from the elements at 0 K, of −1.45 eV for Zr and −0.06 eV for Fe, in equilibrium with solid Fe₅Si from Alexandria and solid ZrFe₂Si₂ from the Materials Project. That heat depends on how stable solid Fe₅Si really is, for which only a predicted structure was used. The higher the heat at saturation, the less dissolves.", "With the Zr on Fe1, relaxing moves the nearest atoms: 8 Fe by 0.09 Å outwards; 6 Si by 0.02 Å outwards. The Zr stays on the site, and as nearest neighbours has 8 Fe at 2.53 Å and 6 Si at 2.83 Å. By the cell's stress and the host's bulk modulus, each atom of Zr would swell the crystal by 7.3 Å³, or 66% of a mean atom's volume. For the fixed cell's strain, 0.03 eV has been taken off its energy there. For a large misfit, larger cells changed the heats by up to 0.2 eV in our three tests, and may change them by more. The Zr has a moment of 0.33 μB, against the host's. It changes the crystal's net moment by −7.70 μB.", "On Fe2 the Zr would change the volume by +12.6 Å³, has a moment of 0.27 μB against the host's, and has 10 Fe at 2.54 to 2.79 Å and 4 Si at 2.63 Å. On Si it would change the volume by +13.9 Å³, has a moment of 0.42 μB against the host's, and has 14 Fe at 2.52 to 2.86 Å.", "No site between the atoms was calculated. Each cell was relaxed again after the Zr had been pushed 0.3 Å off its place, so that no symmetry could hold it. That gained no more than 0.02 eV. A lower form may still have been missed. Zero-point motion and the entropy of vibrations are left out.", "The remaining notes are on the crystal's structure and ground state.", "The crystal lies 15 meV per atom above another structure of this formula, one from our own calculations in space group Pm-3n."]}, "run_times": {"this_property": ["Choice of a supercell: 3 s on 16 vCPUs (AMD EPYC).", "r²SCAN single point, 3 runs (4 atoms, 3,456 k-points, spin-polarised): 7 to 11 s each on 4 vCPUs (AMD EPYC), summing to 29 s.", "r²SCAN single point, 9 runs (64 atoms, spin-polarised): from 14 s (3×3×3 k-mesh) to 2.0 min (6×6×6 k-mesh) on 16 vCPUs (AMD EPYC), summing to 7.8 min.", "r²SCAN relaxation in a fixed cell, 9 runs (64 atoms, 3×3×3 k-mesh, spin-polarised): from 24 s (6 steps) to 4.5 min (5 steps) on 16 vCPUs (AMD EPYC), summing to 16 min.", "Together these used 6.3 vCPU-hours.", "Its runs, timed or not, include those on the perfect crystal, but not any shared ones behind its elements' energies and its competing phases."]}}